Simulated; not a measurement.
{"formula": "Ba3SbAs", "space_group": "P2_1/c", "property": "orbital make-up of the electronic states", "method": {"name": "r²SCAN+rVV10, with Löwdin's projections of the states", "program": "our DFT code", "known_error": "In our tests on 61 crystals, our DFT code and VASP agreed within 0.05 eV on a centre and 1 point on a share nine times in ten, but another choice of orbitals often changes a share by 10 to 60% of itself, and typically moves a centre by 0.1 eV, or by 0.3 for an early metal's d and 0.7 for a metal's p."}, "notes": ["Our DFT code projects the states on free atoms' orbitals, made orthogonal by Löwdin's method, and our own script averages over energy, so counts and shares are approximate.", "A shell's centre is the mean energy of the middle 80% of its filled states, over all its element's atoms, and its marks are the means around their 10% and 90% points. Its count includes its share of the bonds, so a formally empty shell has one too.", "Energies are from the valence-band top, and states are counted down to −17 eV. A shell may have gaps between its marks, so its centre is a mean and needn't be a level. Weight in a distant band can pull a mark far out, and the centre too.", "The shares of the highest filled and the lowest empty state are means over any states that are degenerate with them. Those within 0.3 eV can differ, since a flatter band nearby can outweigh that state.", "The rest of the states lies in shells that aren't named, such as most elements' outer s, or in no orbital, as between the atoms. Most metals' empty p shells aren't projected on, so their neighbours' counts and shares take in part of that weight.", "The empty d shell of Ba is projected on for the shares, and not for the counts.", "The d shell of Ba is wide enough to take in part of the neighbours' states, so its weight in the filled states can be too high.", "These states are calculated without spin–orbit coupling, which would split Ba 5p and Sb 5p.", "The remaining notes are on the crystal's structure and ground state.", "Without spin–orbit coupling, a narrow gap in r²SCAN+rVV10 of a compound of Sb, Te, Hg or Tl can be too wide as well as too narrow."], "values": {"filled_shells": {"Ba 5p": {"electrons_per_atom": 6.0, "centre_eV": -13.51, "lower_mark_eV": -13.9, "upper_mark_eV": -13.1}, "Sb 5s": {"electrons_per_atom": 1.8, "centre_eV": -7.94, "lower_mark_eV": -8.2, "upper_mark_eV": -7.9}, "Sb 5p": {"electrons_per_atom": 4.9, "centre_eV": -1.15, "lower_mark_eV": -1.9, "upper_mark_eV": -0.6}, "As 4s": {"electrons_per_atom": 1.8, "centre_eV": -8.84, "lower_mark_eV": -9.8, "upper_mark_eV": -8.7}, "As 4p": {"electrons_per_atom": 5.0, "centre_eV": -0.89, "lower_mark_eV": -1.7, "upper_mark_eV": -0.2}}, "shares_within_0.3_eV_of_the_valence_band_top_percent": {"As 4p": 66, "Ba 5d": 21, "Sb 5p": 8, "the rest": 5}, "shares_within_0.3_eV_of_the_conduction_band_bottom_percent": {"Ba 5d": 78, "Sb 5p": 5, "As 4p": 3, "Sb 5s": 1, "the rest": 14}, "shares_of_the_highest_filled_state_percent": {"As 4p": 70, "Ba 5d": 21, "Sb 5p": 3, "the rest": 5}, "shares_of_the_lowest_empty_state_percent": {"Ba 5d": 84, "Sb 5p": 5, "As 4p": 3, "the rest": 8}}, "structure": {"cell": {"a": 9.745, "b": 9.064, "c": 9.367, "beta": 99.86}, "sites": [["Ba", "4e", 0.0514, 0.0044, 0.2218], ["Ba", "4e", 0.2666, 0.1125, 0.5823], ["Ba", "4e", 0.3735, 0.7071, 0.4804], ["Sb", "4e", 0.4091, 0.0651, 0.2639], ["As", "4e", 0.0625, 0.7168, 0.0168]], "relaxed_in": "r²SCAN+rVV10", "starting_structure": "a calculated one from the Alexandria database"}, "ground_state": {"method": "r²SCAN+rVV10", "program": "our DFT code", "energy_above_hull_meV_per_atom": 28, "magnetic_order": "none"}, "notes_on_the_results": {"notes": ["The highest energy at which Ba 5p holds most of the states is −12.99 eV, and the next band begins 3.80 eV above that."]}, "run_times": {"this_property": ["Our DFT code, r²SCAN+rVV10 single point with density of states, 2 runs (20 atoms, 48 k-points, 6×6×6 k-mesh for the density of states): 1.9 to 2.0 min each on 16 vCPUs (AMD EPYC).", "Of these, the runs added for the analysis of the shells (methods run: r²SCAN+rVV10) used 30 vCPU-minutes.", "Of these, the runs added for the analysis of the band edges (methods run: r²SCAN+rVV10) used 33 vCPU-minutes.", "A calculation may also rest on runs that weren't added for it."]}}